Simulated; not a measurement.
{"formula": "Ti3Ga2O", "space_group": "P4_132", "property": "relaxed structure and formation energy", "method": {"name": "r²SCAN", "program": "dft", "known_error": "On alloys and other crystals with few anions or none in our tests, it missed measured formation enthalpies by 0.05 eV per atom and volumes by 1.5% on average. Its competing phases and elements may have used one too. Put on one zero, their energies agreed within 0.13 meV per atom in nine of ten, but about one magnetic run in fifty ended in another state."}, "notes": ["A learned potential took the relaxation's first steps, and DFT finished it. No distortion of lower symmetry was looked for, except any that an order of spins or orbitals brings, so the crystal may be unstable against one.", "The hull is built from a list of measured and predicted phases of these elements, in the same method. Most of those were relaxed by a learned potential and then loosely by DFT, which in a few left the potential's cell as it was.", "In our tests the cohesive energies of 22 transition metals missed by 0.4 eV per atom on average, and a compound carries its elements' errors in proportion.", "The states at the Fermi level are averaged over about 0.1 eV.", "The formation energy is relative to ω-Ti (lower in r²SCAN than its usual form), α-Ga and O₂ molecules.", "Our list of phases has no other structure of this formula, so none was compared."], "structure": {"cell": {"a": 6.823}, "sites": [["Ti", "12d", 0.125, 0.2068, 0.4568], ["Ga", "8c", 0.0703, 0.0703, 0.0703], ["O", "4a", 0.375, 0.375, 0.375]], "relaxed_in": "r²SCAN", "before_relaxation": {"source": "a calculated one from the Alexandria database", "space_group": "P4_132", "cell": {"a": 6.874}, "sites": [["Ti", "12d", 0.125, 0.2076, 0.4576], ["Ga", "8c", 0.0699, 0.0699, 0.0699], ["O", "4a", 0.375, 0.375, 0.375]]}}, "values": {"formation_energy_eV_per_atom": -1.329, "energy_above_hull_meV_per_atom": 0, "cohesive_energy_eV_per_atom": 5.09, "band_gap_eV": 0.0, "states_at_fermi_level_per_eV_per_atom": 0.22, "unenhanced_sommerfeld_coefficient_mJ_per_K2_per_mol_of_atoms": 0.53, "density_g_per_cm3": 6.25, "volume_Å3_per_atom": 13.24, "magnetic_order": "none", "dimensions_of_bonding": 3, "is_polar": false, "nearest_neighbours_Å": {"Ti–O": 2.13, "Ga–Ga": 2.53}, "neighbours": {"Ti": "2 O at 2.13 Å (157° apart), 6 Ti (2 at 2.81 and 4 at 2.89 Å) and 6 Ga (4 at 2.82 and 2 at 2.91 Å)", "Ga": "3 Ga at 2.53 Å and 9 Ti (6 at 2.82 and 3 at 2.91 Å)", "O": "6 Ti at 2.13 Å"}, "lowest_mixture_of_other_formulas": [{"formula": "Ti5Ga3O", "space_group": "P6_3/mcm", "share_of_atoms": 0.527, "formation_energy_eV_per_atom": -1.066, "structure_is_from": "OQMD"}, {"formula": "Ga2Ti7O6", "space_group": "C2/m", "share_of_atoms": 0.27, "formation_energy_eV_per_atom": -2.352, "structure_is_from": "OQMD"}, {"formula": "Ti2Ga3", "space_group": "P4/m", "share_of_atoms": 0.203, "formation_energy_eV_per_atom": -0.507, "structure_is_from": "the Materials Project"}], "energy_above_that_mixture_meV_per_atom": -29}, "notes_on_the_results": {"notes": ["The relaxed crystal is itself among the listed phases, one from Alexandria.", "No lower state came from starting with parallel spins."]}, "run_times": {"relaxation_and_ground_state": ["The learned potential PET-MAD, first guess at the structure, which DFT may not use (24 atoms): 11 s on 4 vCPUs (Intel Xeon).", "r²SCAN single point, 5 runs (24 atoms): from 16 s (5×5×5 k-mesh, light settings) to 34 s (250 k-points) on 4 vCPUs (AMD EPYC), summing to 2.2 min.", "r²SCAN relaxation (24 atoms, 128 k-points, 5 steps): 14 s on 16 vCPUs (AMD EPYC).", "r²SCAN single point with band energies (24 atoms, 128 k-points, bands at 48 k-points): 18 s on 16 vCPUs (AMD EPYC).", "Together these used 18 vCPU-minutes."]}}